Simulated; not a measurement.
{"formula": "Sm3DyN4", "space_group": "Pm-3m", "property": "band gap", "method": {"name": "HSE06, without phonons or spin–orbit coupling", "program": "our DFT code", "known_error": "In our tests on six semiconductors with 4f electrons in the core, HSE06's gap was narrower than the measured one, mostly an edge of absorption, by 0.35 eV on average and by up to 0.6."}, "notes": ["Real 4f levels can lie within the gap, and absorb light below it.", "The remaining notes are on the crystal's structure and ground state.", "Sm and Dy are calculated as trivalent, with their 4f electrons held in the core, so those moments and levels are left out. Their PAW files are pslibrary's, regenerated with an added f projector that was set by agreement with VASP.", "Sm's empty 4f level may really lie below the conduction band, and narrow the gap."], "structure": {"cell": {"a": 5.015}, "sites": [["Sm", "3c", 0, 0.5, 0.5], ["Dy", "1a", 0, 0, 0], ["N", "1b", 0.5, 0.5, 0.5], ["N", "3d", 0.5, 0, 0]], "relaxed_in": "r²SCAN", "starting_structure": "a calculated one from the Alexandria database"}, "values": {"band_gap_eV": 0.69, "gap_type": "direct", "valence_top_at": "Γ", "conduction_bottom_at": "Γ", "least_direct_gap_eV": 0.69}, "ground_state": {"method": "r²SCAN", "program": "our DFT code", "energy_above_hull_meV_per_atom": 14, "band_gap_eV": 0.22, "magnetic_order_without_4f_moments": "none"}, "run_times": {"this_property": ["Our DFT code, HSE06 single point with band energies, 2 runs (8 atoms, 108 k-points): 27 s (bands at 2 k-points) and 32 s (bands at 1 k-point) on 16 vCPUs."]}}